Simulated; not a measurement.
{"subject": "A step of wet etching: the B–O bond of B(OH)₂–OSi(OH)₃, attacked in water by OH⁻, with 1 further water molecule", "context": "The cluster is a free molecule that stands for one site of borosilicate glass, with no lattice to hold it. The etchant is met in TMAH, KOH and ammonia baths. Clusters and etchants are crossed systematically, so this needn't be a workable etch, and one step's rate isn't a film's etch rate.", "cluster_smiles": "O[Si](O)(O)[O:2][B:1](O)O", "etchant_smiles": "[OH-:3]", "numbered_atoms": "1 is the centre, 2 leaves it, and 3 or an atom like it attacks. Protons on N, O, S and halogens are free to move, so the names are of the starting forms.", "total_charge": -1, "method": {"search": "A learned potential (OrbMol-v2), with a correction for the solvent that we fitted to DFT, searched at random for the complexes, intermediates and saddles, with protons passing directly or by way of the other molecules. It kept only paths on which the named etchant breaks the named bond, though a water may bind the centre too, and which leave the cluster's other bonds whole. So an attack by another of the molecules, on another bond or on a capping group may be faster. Most of that search ran on a quicker network that we taught to copy the potential, which then refined the lowest. All structures are closed shells, so no path by way of radicals, or of the solid's own electrons and holes, was searched.", "structures_and_vibrations": "B3LYP-D4 in PySCF, in a C-PCM continuum of water with SMD's radii (but at least 2 Å for metals), then converged the lowest candidates, followed each saddle downhill to both its ends by relaxations in short steps, and gave the vibrations, by differences of its forces. Its basis is def2-SVP on H to F, and def2-TZVP on heavier atoms without the main groups' f functions, with diffuse functions on N, chalcogens and halogens. Every structure, vibration and energy here is from DFT or beyond. ", "energies": "Final energies are single points by PySCF, in the def2-TZVPD basis with density fitting, in SMD's continuum of water at 25 °C, with SMD18's radii for Br and I and at least 2 Å for each metal. Elements past Kr have def2's scalar-relativistic core potentials, and there is no other relativity, no spin–orbit coupling and no counterpoise correction. The second continuum is C-PCM, with 1.2 times the van der Waals radii (1.32 Å for H, and at least 2.4 Å for metals) and no surface tensions. The values in a vacuum are on the same structures. There most ions with two or more negative charges don't bind their last electrons, which only the basis holds in. CCSD(T) is a composite estimate of its basis limit in a vacuum, with ωB97M-V's solvation energy added: Hartree–Fock in quadruple zeta, MP2's correlation extrapolated from triple and quadruple zeta (both by PySCF), and Psi4's DLPNO-CCSD(T) less its local MP2 in triple zeta, with its normal cut-offs, but for a tight one on pairs and looser ones on triples. The bases are jun-cc-pV(n+d)Z for H, B to F and Al to Cl, cc-pwCVnZ for the d block, and aug-cc-pwCVnZ less its highest diffuse shell for the heavier p block, with core potentials from Cu on. The d block's outer cores and the heavier p block's d shells are correlated, and other cores are frozen. On 14 small reactions of ours, the local approximation was 0.014 eV (0.6% of their mean size) from canonical CCSD(T) on average, and at most 0.04 eV (3%), and bound every complex a little too weakly.", "charges_and_bond_orders": "Charges, Wiberg's bond orders (both in intrinsic atomic orbitals) and frontier levels are ωB97M-V's in SMD. Atoms are numbered by their lines in that point's own structure, and angles are in degrees.", "free_energies": "A free energy adds to each method's energy the zero-point and thermal terms of a rigid rotor and harmonic oscillator, with Grimme's free-rotor entropy for soft modes, at 1 mol/L. Each state is the lowest arrangement that was found for it, with no symmetry number or entropy of conformers, so values are for one bond. Changes of conformer and of hydrogen bonds, the moves of protons away from an intermediate's centre or within the reactants' and products' complexes, and a metal's uptake of water are all taken to be fast.", "barriers_and_rates": "The barrier is the largest rise in free energy along the path, from the separate reactants, their complex, or any intermediate that is reached before that rise's top. B3LYP-D4, with estimated thermal terms, judges which minima off the path are so reached. But where such a minimum seemed deep enough to raise the barrier, and its way in lay within about 30 kJ/mol of that top, ωB97M-V at 25 °C settles it for all methods. Every method's barrier is along the path that is lowest by ωB97M-V, which needn't be its own lowest. Rates are Eyring's, with no tunnelling or recrossing. The continuum is that of pure water at 25 °C at every temperature, which is a rough stand-in for a hot or concentrated bath, and its own entropy is counted in the energy. Bringing molecules together costs a gas's entropy here, so a barrier from the separate reactants probably grows too fast with temperature, by roughly 15 kJ/mol in 100 K, and these rates give no reliable activation energy."}, "known_errors": "These calculations missed their check against measurements, in every method. On 31 measured rates of molecules in water, ωB97M-V's barriers are 13 kJ/mol (17%) off on average, which is over a hundredfold in rate. It orders 49 of 53 clearly different pairs of molecules' rates rightly, but its differences are about as far off as the measured ones are large. Against 19 etch rates of Si, Ge and their compounds, each taken as one site's barrier, it's 27 kJ/mol (30%) off, and orders only 16 of 21 clear pairs rightly, so it doesn't predict selectivities. Its 22 activation energies are 30 kJ/mol (51%) too low on average. No molecule tested an oxidation, fluoride's attack on Si, or any bond of Si or Ge but Si–O, and nothing tested HfO₂, ZrO₂, a low-k film or any III–V compound but AlN. For four reactions of fluoroborates, ωB97M-V's barriers are 16 kJ/mol (17%) off on average. The continuum alone hydrates a small ion too weakly, so with few waters the separate reactants lie too high, by tens of kJ/mol where there are none, and the levels above them are too low. The barrier can still be much higher, with so little water to carry a proton or hydrate the group that leaves. Water's own path also runs in such a bath, so a barrier above water's doesn't mean that this etchant slows the step. In our own tests, three new searches in place of the one, with an earlier and less thorough way of following them up, moved 102 barriers by 4 kJ/mol (6%) on average, 13 of them by over 10, and by at most 26. Converging and vibrating the structures again in a triple-zeta basis on every atom moved 21 smaller cases' barriers by 1.2 kJ/mol (1.4%) on average, and by at most 4. The forces leave out the grid's response. Adding it, on a finer grid, moved 34 structures' free energies by 0.3 kJ/mol on average (0.4% of a typical barrier), and by at most 3.", "separate_reactants": {"about": "The zero of every level is the cluster alone at 1 mol/L, and the etchant together with its waters at 1 mol/L, each in the continuum.", "cluster": {"centre": "B2", "centre's_charge": 0.99, "centre's_neighbours": [{"atoms": "B2–O4", "group": "O(Si), which leaves", "length_ang": 1.375, "bond_order": 0.94, "charge": -0.89, "hydrogen_bonds_accepted": 0}, {"atoms": "B2–O1", "group": "OH", "length_ang": 1.367, "bond_order": 1.01, "charge": -0.75, "hydrogen_bonds_accepted": 0, "angle_from_the_leaving_atom": 121}, {"atoms": "B2–O3", "group": "OH", "length_ang": 1.369, "bond_order": 1.0, "charge": -0.75, "hydrogen_bonds_accepted": 0, "angle_from_the_leaving_atom": 119}], "highest_filled_eV": -11.565, "lowest_empty_eV": 0.49}, "etchant_with_its_waters": {"molecules": "OH⁻ + H₂O", "highest_filled_eV": -9.357}}, "mechanism": "associative: the centre takes a new group, and the bond breaks afterwards", "lowest_path_found": [{"point": "the reactants' complex", "molecules": "BSiH₄O₆⁻ + 2 H₂O", "free_energy_at_25_C_kJ_per_mol": {"ωB97M-V": -42.9, "PBE0-D3(BJ)": -47.9, "r²SCAN-D4": -50.1, "LC-ωPBE-D3(BJ)": -40.3, "CCSD(T)": -44.6, "ωB97M-V in C-PCM": -59.6}, "energy_without_thermal_terms_by_ωB97M-V_kJ_per_mol": -104.6, "centre": "B6", "centre's_charge": 0.96, "centre's_neighbours": [{"atoms": "B6–O5", "group": "O(Si), which leaves", "length_ang": 1.377, "bond_order": 0.98, "charge": -0.9, "hydrogen_bonds_accepted": 0}, {"atoms": "B6–O7", "group": "OH", "length_ang": 1.377, "bond_order": 0.99, "charge": -0.75, "hydrogen_bonds_accepted": 0, "angle_from_the_leaving_atom": 120}, {"atoms": "B6–O8", "group": "OH", "length_ang": 1.369, "bond_order": 1.02, "charge": -0.78, "hydrogen_bonds_accepted": 0, "angle_from_the_leaving_atom": 122}]}, {"point": "saddle 1", "what": "Between the two ends of its descents, B6–O9 forms, H12 moves from O10 to O3 and H16 moves from O9 to O10.", "unstable_mode_per_cm": "778i", "that_mode_mostly_changes": ["O3–H12", "O10–H12", "O10–H16", "O9–H16"], "free_energy_at_25_C_kJ_per_mol": {"ωB97M-V": -6.5, "PBE0-D3(BJ)": -12.6, "r²SCAN-D4": -19.9, "LC-ωPBE-D3(BJ)": -10.5, "CCSD(T)": -1.4, "ωB97M-V in C-PCM": -13.4}, "energy_without_thermal_terms_by_ωB97M-V_kJ_per_mol": -57.4, "centre": "B6", "centre's_charge": 0.9, "centre's_neighbours": [{"atoms": "B6–O5", "group": "O(Si), which leaves", "length_ang": 1.449, "bond_order": 0.8, "charge": -0.93, "hydrogen_bonds_accepted": 0}, {"atoms": "B6–O7", "group": "OH", "length_ang": 1.442, "bond_order": 0.84, "charge": -0.81, "hydrogen_bonds_accepted": 0, "angle_from_the_leaving_atom": 113}, {"atoms": "B6–O8", "group": "OH", "length_ang": 1.449, "bond_order": 0.83, "charge": -0.81, "hydrogen_bonds_accepted": 0, "angle_from_the_leaving_atom": 116}, {"atoms": "B6–O9", "group": "OH₂", "length_ang": 1.595, "bond_order": 0.56, "charge": -0.67, "hydrogen_bonds_accepted": 0, "angle_from_the_leaving_atom": 104}], "other_changing_bonds": [{"atoms": "O3–H12", "length_ang": 1.289, "bond_order": 0.35}, {"atoms": "O9–H16", "length_ang": 1.129, "bond_order": 0.5}, {"atoms": "O10–H12", "length_ang": 1.142, "bond_order": 0.5}, {"atoms": "O10–H16", "length_ang": 1.312, "bond_order": 0.34}]}, {"point": "intermediate 1", "what": "an adduct", "molecules": "BSiH₆O₇⁻ + H₂O", "free_energy_at_25_C_kJ_per_mol": {"ωB97M-V": -52.8, "PBE0-D3(BJ)": -51.4, "r²SCAN-D4": -53.4, "LC-ωPBE-D3(BJ)": -51.8, "CCSD(T)": -52.5, "ωB97M-V in C-PCM": -68.1}, "energy_without_thermal_terms_by_ωB97M-V_kJ_per_mol": -118.5, "centre": "B6", "centre's_charge": 0.89, "centre's_neighbours": [{"atoms": "B6–O5", "group": "O(Si), which leaves", "length_ang": 1.489, "bond_order": 0.74, "charge": -0.94, "hydrogen_bonds_accepted": 0}, {"atoms": "B6–O7", "group": "OH", "length_ang": 1.483, "bond_order": 0.76, "charge": -0.81, "hydrogen_bonds_accepted": 1, "angle_from_the_leaving_atom": 107}, {"atoms": "B6–O8", "group": "OH", "length_ang": 1.466, "bond_order": 0.81, "charge": -0.83, "hydrogen_bonds_accepted": 0, "angle_from_the_leaving_atom": 109}, {"atoms": "B6–O9", "group": "OH", "length_ang": 1.482, "bond_order": 0.75, "charge": -0.78, "hydrogen_bonds_accepted": 1, "angle_from_the_leaving_atom": 112}]}, {"point": "saddle 2", "what": "Between the two ends of its descents, B6–O5 breaks.", "unstable_mode_per_cm": "196i", "that_mode_mostly_changes": ["O5–B6"], "free_energy_at_25_C_kJ_per_mol": {"ωB97M-V": -5.1, "PBE0-D3(BJ)": 0.2, "r²SCAN-D4": -7.0, "LC-ωPBE-D3(BJ)": 2.1, "CCSD(T)": -1.8, "ωB97M-V in C-PCM": -16.6}, "energy_without_thermal_terms_by_ωB97M-V_kJ_per_mol": -66.4, "centre": "B6", "centre's_charge": 0.92, "centre's_neighbours": [{"atoms": "B6–O5", "group": "O(Si), which leaves", "length_ang": 2.15, "bond_order": 0.23, "charge": -1.06, "hydrogen_bonds_accepted": 1}, {"atoms": "B6–O7", "group": "OH", "length_ang": 1.399, "bond_order": 0.92, "charge": -0.74, "hydrogen_bonds_accepted": 1, "angle_from_the_leaving_atom": 101}, {"atoms": "B6–O8", "group": "OH", "length_ang": 1.398, "bond_order": 0.92, "charge": -0.76, "hydrogen_bonds_accepted": 0, "angle_from_the_leaving_atom": 98}, {"atoms": "B6–O9", "group": "OH", "length_ang": 1.392, "bond_order": 0.95, "charge": -0.78, "hydrogen_bonds_accepted": 0, "angle_from_the_leaving_atom": 96}]}, {"point": "the products' complex", "molecules": "SiH₄O₄ + BH₄O₄⁻", "free_energy_at_25_C_kJ_per_mol": {"ωB97M-V": -48.8, "PBE0-D3(BJ)": -48.9, "r²SCAN-D4": -51.5, "LC-ωPBE-D3(BJ)": -48.0, "CCSD(T)": -49.0, "ωB97M-V in C-PCM": -65.2}, "energy_without_thermal_terms_by_ωB97M-V_kJ_per_mol": -115.7, "centre": "B6", "centre's_charge": 0.89, "centre's_neighbours": [{"atoms": "B6–O5", "group": "OH(Si), which leaves", "length_ang": 3.553, "bond_order": 0, "charge": -0.96, "hydrogen_bonds_accepted": 0}, {"atoms": "B6–O7", "group": "OH", "length_ang": 1.465, "bond_order": 0.82, "charge": -0.82, "hydrogen_bonds_accepted": 0}, {"atoms": "B6–O8", "group": "OH", "length_ang": 1.489, "bond_order": 0.74, "charge": -0.79, "hydrogen_bonds_accepted": 1}, {"atoms": "B6–O9", "group": "OH", "length_ang": 1.479, "bond_order": 0.76, "charge": -0.78, "hydrogen_bonds_accepted": 1}, {"atoms": "B6–O10", "group": "OH", "length_ang": 1.488, "bond_order": 0.74, "charge": -0.79, "hydrogen_bonds_accepted": 1}]}], "barrier": {"at_25_C_kJ_per_mol": {"ωB97M-V": 47.7, "PBE0-D3(BJ)": 51.6, "r²SCAN-D4": 46.4, "LC-ωPBE-D3(BJ)": 53.9, "CCSD(T)": 50.7, "ωB97M-V in C-PCM": 51.5}, "range_over_the_methods_kJ_per_mol": 7.5, "that_range_as_percent_of_ωB97M-V's_barrier": 16, "by_ωB97M-V_it_runs": "from intermediate 1 to saddle 2", "its_parts_by_ωB97M-V_kJ_per_mol": {"energy_in_a_vacuum": 59.6, "the_continuum": -7.5, "zero_point_energy": -2.9, "thermal_enthalpy": 0.7, "minus_T_times_entropy": -2.2}, "the_same_rise_by_the_structures'_B3LYP-D4_kJ_per_mol": 47.1}, "rates": [{"celsius": 25, "barrier_by_ωB97M-V_kJ_per_mol": 47.7, "log10_of_the_rate_per_second_with_1_mol_per_L_of_etchant": {"ωB97M-V": 4.4, "PBE0-D3(BJ)": 3.8, "r²SCAN-D4": 4.7, "LC-ωPBE-D3(BJ)": 3.3, "CCSD(T)": 3.9, "ωB97M-V in C-PCM": 3.8}, "log10_of_the_dilute_rate_constant_from_the_separate_reactants_by_ωB97M-V_L_per_mol_s": "so high that the reactants' meeting would limit it"}, {"celsius": 80, "barrier_by_ωB97M-V_kJ_per_mol": 47.5, "log10_of_the_rate_per_second_with_1_mol_per_L_of_etchant": {"ωB97M-V": 5.8, "PBE0-D3(BJ)": 5.3, "r²SCAN-D4": 6.0, "LC-ωPBE-D3(BJ)": 4.9, "CCSD(T)": 5.4, "ωB97M-V in C-PCM": 5.3}}], "net_reaction": {"about": "That bond's reaction with the neutral reagent, between separate molecules in the continuum with no explicit water, each at 1 mol/L but for water, which is pure. Against eight measured equilibria, ωB97M-V's net reactions are 28 kJ/mol (109%) too favourable for the four in which HF replaces a borate's OH, and 6 (47%) off on average for the rest.", "smiles": "O + OB(O)O[Si](O)(O)O >> OB(O)O + O[Si](O)(O)O", "free_energy_at_25_C_kJ_per_mol": {"ωB97M-V": -10.5, "PBE0-D3(BJ)": -11.5, "r²SCAN-D4": -11.2, "LC-ωPBE-D3(BJ)": -10.7, "CCSD(T)": -9.6, "ωB97M-V in C-PCM": -9.5}, "energy_without_thermal_terms_by_ωB97M-V_kJ_per_mol": 4.2}, "starts_in_the_search": 9964, "series": ["B–OSi(OH)₃, with OH or F on the centre, in which what changes is the number of F groups on the centre", "B(OH)₂ bound to a bridge, in which what changes is the group that leaves", "B(OH)₂–OSi(OH)₃ with each etchant"], "structures_ang": {"the separate cluster": ["O 2.422 1.452 0.560", "B 1.533 0.458 0.258", "O 1.956 -0.838 0.142", "O 0.203 0.745 0.060", "Si -1.135 -0.137 -0.262", "O -1.400 -1.011 1.094", "O -0.992 -1.056 -1.603", "O -2.360 0.864 -0.652", "H 2.009 2.328 0.617", "H 2.907 -0.954 0.293", "H -2.158 -1.614 1.121", "H -0.351 -1.783 -1.606", "H -2.633 1.546 -0.021"], "the reactants' complex": ["O -0.137 -0.137 3.007", "Si 0.014 -0.149 1.358", "O -1.284 -0.546 0.535", "O 1.335 -1.105 1.169", "O 0.454 1.415 0.913", "B -0.189 2.228 0.007", "O 0.292 3.489 -0.262", "O -1.319 1.828 -0.656", "O -1.059 -2.080 -1.570", "O 1.650 -2.013 -1.387", "H -0.893 0.346 3.370", "H -1.182 -1.482 -0.762", "H 1.518 -1.424 0.249", "H 1.089 3.696 0.248", "H -1.530 0.899 -0.347", "H -1.437 -1.588 -2.313", "H 0.677 -2.050 -1.586", "H 2.002 -1.326 -1.974"], "saddle 1": ["O 2.309 0.687 1.299", "Si 0.932 1.192 0.506", "O -0.319 1.377 1.476", "O 1.269 2.659 -0.205", "O 0.711 0.106 -0.686", "B 0.223 -1.257 -0.762", "O 0.759 -1.985 -1.886", "O 0.417 -2.074 0.418", "O -1.345 -1.084 -1.001", "O -2.356 0.265 0.759", "H 2.567 1.206 2.075", "H -1.427 0.825 1.118", "H 2.058 2.697 -0.765", "H 0.821 -1.415 -2.664", "H -0.014 -1.699 1.198", "H -1.863 -0.473 -0.206", "H -1.785 -1.948 -1.047", "H -2.956 0.922 0.374"], "intermediate 1": ["O 0.115 -0.798 -2.287", "Si -0.737 0.311 -1.432", "O -2.043 -0.377 -0.693", "O -1.232 1.340 -2.616", "O 0.140 1.062 -0.302", "B 0.362 0.743 1.136", "O -0.923 0.222 1.661", "O 0.831 1.943 1.835", "O 1.392 -0.307 1.315", "O 1.359 -2.342 -0.436", "H 0.590 -1.454 -1.713", "H -1.910 -0.329 0.286", "H -1.801 2.078 -2.353", "H -0.811 -0.170 2.537", "H 0.235 2.685 1.662", "H 2.277 0.072 1.221", "H 0.789 -3.044 -0.087", "H 1.368 -1.635 0.268"], "saddle 2": ["O 0.983 2.046 1.069", "Si 0.506 1.508 -0.433", "O 1.390 2.363 -1.543", "O -1.007 2.104 -0.778", "O 0.610 -0.075 -0.498", "B -0.283 -0.990 1.231", "O 0.543 -0.508 2.252", "O -1.522 -0.343 1.186", "O -0.107 -2.303 0.804", "O -0.862 -1.698 -1.910", "H 0.948 1.318 1.722", "H 2.352 2.257 -1.507", "H -1.715 1.636 -0.309", "H 1.375 -1.000 2.306", "H -2.119 -0.733 0.532", "H -0.516 -2.447 -0.071", "H -0.310 -2.125 -2.581", "H -0.267 -1.009 -1.472"], "the products' complex": ["O -1.386 1.652 -0.030", "Si -0.871 1.165 1.449", "O -1.500 2.139 2.602", "O 0.750 1.327 1.596", "O -1.336 -0.386 1.718", "B 0.735 -0.982 -1.107", "O 1.454 -1.779 -2.105", "O -0.204 -0.020 -1.745", "O -0.125 -1.792 -0.217", "O 1.760 -0.301 -0.270", "H -1.012 1.080 -0.761", "H -2.462 2.208 2.684", "H 1.241 0.761 0.933", "H 0.831 -2.179 -2.728", "H 0.256 0.495 -2.422", "H 0.393 -2.501 0.187", "H 2.429 0.126 -0.824", "H -0.952 -1.012 1.041"]}, "run_times": ["search by a learned potential (OrbMol-v2) plus a model of solvation, 2 runs (13 to 18 atoms): 172 to 913 s each on 16 vCPUs (AMD EPYC).", "convergence of saddles, with the descents to their ends, by B3LYP-D4 in C-PCM water, in PySCF, 2 runs (18 atoms): 318 to 482 s each on 8 vCPUs (AMD EPYC).", "relaxation of the lowest candidates by B3LYP-D4 in C-PCM water, in PySCF, 3 runs (18 atoms): 212 to 315 s each on 8 vCPUs (AMD EPYC).", "vibrations by B3LYP-D4 in C-PCM water, in PySCF, 6 runs (13 to 18 atoms): 165 to 404 s each on 16 vCPUs (AMD EPYC, Intel Xeon).", "relaxation of the lowest candidates by B3LYP-D4 in C-PCM water, in PySCF, 5 runs (3 to 13 atoms): 17 to 233 s each on 4 vCPUs (AMD EPYC).", "search by a learned potential (OrbMol-v2) plus a model of solvation, 4 runs (3 to 9 atoms): 10 to 234 s each on 4 vCPUs (AMD EPYC).", "vibrations by B3LYP-D4 in C-PCM water, in PySCF, 4 runs (3 to 9 atoms): 7 to 62 s each on 4 vCPUs (AMD EPYC).", "def2-TZVPD single points in PySCF, in four functionals in SMD water, and in ωB97M-V also in C-PCM and a vacuum, 10 runs (3 to 18 atoms): 18 to 442 s each on 4 vCPUs (AMD EPYC, Intel Xeon)."]}